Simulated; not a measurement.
{"formula": "PdSe6Cl2", "space_group": "P2_1/c", "property": "band gap", "method": {"name": "HSE06, without phonons or spin–orbit coupling, but for the values that name the coupling", "program": "dft", "known_error": "We have no test on such crystals, and in our tests on nine compounds of Pd, Pt or Ir without moments, none an oxide, fluoride or chloride, HSE06 missed the measured gap by 0.3 eV on average, either way."}, "notes": ["HSE06's band edges were sought on its k-mesh, at points where the ground state's bands lie at or near their edges, and where its own levels pointed to a narrower gap. So a place that symmetry doesn't fix is usually taken from those bands, and is only rough.", "Coordinates of k are in the reciprocal axes of the conventional cell."], "values": {"band_gap_eV": 1.92, "gap_type": "indirect, but nearly direct", "valence_top_at": "zone-boundary point k = (0.5, 0, 0)", "conduction_bottom_at": "near k = (0.28, 0.03, −0.5)", "least_direct_gap_eV": 1.94, "least_direct_gap_at": "zone-boundary point k = (0.5, 0, 0)", "band_gap_with_spin_orbit_eV": 1.9}, "structure": {"cell": {"a": 4.291, "b": 8.493, "c": 12.96, "beta": 99.42}, "sites": [["Pd", "2a", 0, 0, 0], ["Se", "4e", 0.0243, 0.1346, 0.3581], ["Se", "4e", 0.1828, 0.7308, 0.9929], ["Se", "4e", 0.1805, 0.12, 0.6487], ["Cl", "4e", 0.3788, 0.0302, 0.1478]], "relaxed_in": "r²SCAN+rVV10", "starting_structure": "a calculated one from the Materials Project"}, "ground_state": {"method": "r²SCAN+rVV10", "program": "dft", "energy_above_hull_meV_per_atom": 7, "band_gap_eV": 1.22, "magnetic_order": "none"}, "notes_on_the_results": {"notes": ["The gap with spin–orbit coupling is HSE06's, less the 0.02 eV that the coupling takes from the gap in r²SCAN on this structure."]}, "run_times": {"this_property": ["HSE06 single point with band energies (18 atoms, 42 k-points, bands at 8 k-points): 55 s on 32 vCPUs (Intel Xeon).", "r²SCAN single point (18 atoms, 24 k-points): 19 s on 4 vCPUs (Intel Xeon).", "r²SCAN single point (18 atoms, 84 k-points): 11 s on 16 vCPUs (AMD EPYC).", "r²SCAN single point with band energies, 2 runs (18 atoms, 24 k-points): 9 s (bands at 40 k-points) and 28 s (bands at 72 k-points) on 16 vCPUs.", "r²SCAN+SOC single point with band energies (18 atoms, 24 k-points, with a search for the band edges over many further k-points): 23 s on 16 vCPUs (AMD EPYC).", "Together these used 50 vCPU-minutes.", "Of these, the runs added for a study of the band edges with spin–orbit coupling (methods run: r²SCAN, r²SCAN+SOC) used 20 vCPU-minutes.", "A calculation may also rest on runs that weren't added for it."]}}